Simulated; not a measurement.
{"formula": "NaMgMnCl6", "space_group": "C2/c", "property": "band gap", "method": {"name": "HSE06, without phonons or spin–orbit coupling", "program": "dft", "known_error": "In our tests on 44 magnetic insulators of 3d metals, HSE06 missed the measured gap, mostly an edge of absorption, by 0.7 eV on average, and was usually too wide."}, "notes": ["The least direct gap is taken within one spin.", "HSE06's band edges were sought on its k-mesh, at points where the ground state's bands lie at or near their edges, and where its own levels pointed to a narrower gap. So a place that symmetry doesn't fix is usually taken from those bands, and is only rough.", "Coordinates of k are in the reciprocal axes of the conventional cell.", "The remaining notes are on the crystal's structure and ground state.", "r²SCAN+U can choose the wrong magnetic order, or give one to a crystal that really has none."], "caution": "The crystal's structure or ground state is in some doubt; see the notes after the results.", "values": {"band_gap_eV": 1.82, "gap_type": "indirect", "valence_top_at": "Γ", "conduction_bottom_at": "near k = (0.03, 0.63, −0.06)", "least_direct_gap_eV": 1.87, "least_direct_gap_at": "near k = (0, 0.49, 0)", "sizes_of_the_largest_moments_within_atomic_spheres_μB": {"Mn": 3.77}}, "structure": {"cell": {"a": 6.505, "b": 10.646, "c": 12.288, "beta": 92.03}, "sites": [["Na", "4a", 0, 0, 0], ["Mg", "4e", 0, 0.3166, 0.25], ["Mn", "4e", 0, 0.6593, 0.25], ["Cl", "8f", 0.1317, 0.4997, 0.8625], ["Cl", "8f", 0.1697, 0.1899, 0.8575], ["Cl", "8f", 0.1809, 0.1704, 0.3686]], "relaxed_in": "r²SCAN+U (U = 1.7 eV on Mn)", "starting_structure": "a calculated one from the Alexandria database"}, "ground_state": {"method": "r²SCAN+U", "program": "dft", "energy_above_hull_meV_per_atom": 6, "band_gap_eV": 0.73, "magnetic_order": "ferromagnetic", "kind_of_order_is_decided_in_this_method": false}, "notes_on_the_results": {"notes": ["Both edges belong to the majority spin.", "The remaining notes are on the crystal's structure and ground state.", "The crystal's relaxation began in space group P-31c with 18 atoms in the primitive cell, and didn't keep that symmetry.", "The magnetic order is undecided, since the lowest states are too close to rank with confidence."]}, "run_times": {"this_property": ["HSE06 single point with band energies (18 atoms, 24 k-points, bands at 5 k-points, spin-polarised): 51 s on 16 vCPUs (Intel Xeon)."]}}